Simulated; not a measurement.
{"formula": "Cs2SnTe3", "space_group": "P-1", "property": "Bader charges", "method": {"name": "r²SCAN+rVV10, with Bader's analysis of the density", "program": "our DFT code", "known_error": "In our tests on over 100 crystals, our DFT code's and VASP's mean charges of an element differed by 0.01 e in the median, and by about 0.3 e at most, in perchlorates, where our DFT code's match a calculation with all the electrons."}, "notes": ["Sites are numbered by element in the order of the structure's list, and are given only where an element's atoms differ by 0.05 e or more.", "A Bader charge is not an oxidation state: in a salt it's usually smaller, and in an alloy it also counts how the atoms share the space.", "Our own script averages the atoms' charges, and gives any maximum of the density on a bond between two like atoms of a non-metal or metalloid to those atoms.", "The values leave out spin–orbit coupling.", "The remaining notes are on the crystal's structure and ground state.", "The gap in r²SCAN+rVV10 is typically 20 to 30% too narrow, by our tests.", "With spin–orbit coupling a gap in r²SCAN+rVV10 is usually too narrow, so it needn't be nearer the real one than the gap without."], "values": {"mean_charges_e": {"Cs": 0.78, "Sn": 0.8, "Te": -0.79}, "charges_of_unlike_sites_e": {"Te1": -0.85, "Te2": -0.68, "Te3": -0.83}, "mean_basin_volumes_Å3": {"Cs": 41.9, "Sn": 26.0, "Te": 56.2}}, "structure": {"cell": {"a": 7.851, "b": 8.435, "c": 9.988, "alpha": 72.41, "beta": 71.1, "gamma": 65.78}, "sites": [["Cs", "2i", 0.0892, 0.1891, 0.1261], ["Cs", "2i", 0.358, 0.5357, 0.322], ["Sn", "2i", 0.3664, 0.0563, 0.6892], ["Te", "2i", 0.1482, 0.3911, 0.7224], ["Te", "2i", 0.268, 0.9517, 0.4863], ["Te", "2i", 0.3929, 0.7979, 0.9275]], "relaxed_in": "r²SCAN+rVV10", "starting_structure": "a calculated one from the Open Quantum Materials Database"}, "ground_state": {"method": "r²SCAN+rVV10", "program": "our DFT code", "energy_above_hull_meV_per_atom": 5, "magnetic_order": "none"}, "run_times": {"this_property": ["Our DFT code, r²SCAN+rVV10 single point with Bader charges (12 atoms, 80 k-points): 33 s on 16 vCPUs (Intel Xeon)."]}}